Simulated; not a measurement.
{"formula": "RbGaSn", "space_group": "P6_3/mmc", "property": "band gap", "method": {"name": "HSE06, without phonons or spin–orbit coupling, but for the values that name the coupling", "program": "dft", "known_error": "In our tests on 27 semiconductors to which it gave under 1 eV, HSE06 missed the measured gap by 0.2 eV on average."}, "notes": ["The change that spin–orbit coupling makes to the gap is from HSE06 made self-consistent with it.", "The gap with the coupling is the one to compare with measurement.", "In our tests on 16 gaps under 4 eV, HSE06 with the coupling was 0.2 eV narrower than measured on average, and it can be 1 eV narrower in an ionic crystal."], "caution": "Some of these results are doubtful; see the notes after them.", "values": {"band_gap_eV": 0.42, "gap_type": "direct", "valence_top_at": "Γ", "conduction_bottom_at": "Γ", "least_direct_gap_eV": 0.42, "band_gap_with_spin_orbit_eV": 0.25, "least_direct_gap_with_spin_orbit_eV": 0.25}, "structure": {"cell": {"a": 4.562, "c": 11.775}, "sites": [["Rb", "2a", 0, 0, 0], ["Ga", "2c", "1/3", "2/3", 0.25], ["Sn", "2d", "1/3", "2/3", 0.75]], "relaxed_in": "r²SCAN", "starting_structure": "a calculated one from the Alexandria database"}, "ground_state": {"method": "r²SCAN", "program": "dft", "energy_above_hull_meV_per_atom": 10, "band_gap_eV": 0.08, "band_gap_with_spin_orbit_eV": 0.0, "magnetic_order": "none"}, "notes_on_the_results": {"notes": ["In so narrow a gap the coupling may have inverted the bands, which this calculation doesn't check."]}, "run_times": {"this_property": ["HSE06 single point with band energies, 2 runs (6 atoms, 108 k-points): 23 s (bands at 3 k-points) and 28 s (bands at 4 k-points) on 16 vCPUs (Intel Xeon).", "HSE06+SOC single point (6 atoms, 108 k-points): 1.7 min on 16 vCPUs (Intel Xeon).", "HSE06+SOC single point with band energies (6 atoms, 108 k-points, bands at 3 k-points): 3.1 min on 16 vCPUs (Intel Xeon).", "Together these used 90 vCPU-minutes."]}}